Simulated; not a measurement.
{"material": "amorphous Ge₆₁Si₃₉ oxide", "family": "optical oxide films and glasses", "design": {"base": "Ge", "second": "Si", "second_percent": 39, "third": null, "third_percent": 0, "fourth": null, "fourth_percent": 0}, "nominal_atomic_percent": {"Ge": 20.33, "O": 66.67, "Si": 13.0}, "method": "One cell of this glass, which learned potentials quenched from the melt and DFT then relaxed. One cell's values scatter about the glass's. Springs kept the hot anions from pairing. So fast a quench leaves more disorder than a real glass has, and the composition may really crystallise or unmix. VASP then calculated the cells in r²SCAN+rVV10 at one k-point, without spin. A cell counts as relaxed if no force is over 0.15 eV/Å. A learned potential proposes how the ions follow a strain or a field, and directions in which it slides are pinned. That can leave one cell's modulus a fifth too high. The moduli are Voigt's averages, an upper bound. Neighbours are counted within 1.32 times the cation's usual distance to its three nearest anions, and their means are over the cations. The mean bond length averages each kind of bond's median. The formation energy is from the elements' crystals and molecules, whose runs had their own cutoff and k-meshes, with no correction. The electrons' responses are plain r²SCAN's. The spectrum is of independent electrons on a finer mesh, with the empty bands raised by HSE06's shift. Tauc's line is fitted where α is 30,000 to 200,000 per cm, and no gap is given where it ends well below the cells' lowest transitions. The index is at 633 nm, from ε∞ in a finite field, with that spectrum's dispersion.", "check_against_measurements": {"summary": "Against measurements on dense films and bulk glasses of oxides and oxynitrides, this method's mean error, and its root-mean-square error in a change, were: density 1% low and 5% (45 cases); Young's modulus 18% low and 21% (29 cases); index 1% high and 3% (34 cases); dielectric constant κ 3% low and 37% (76 cases); Tauc gap 13% low and 23% (31 cases, and 1 with no value). Over amorphous materials of all sorts, they were 1% high and 2% for 50 bond lengths, and 1% high and 13% for 53 coordination numbers. No formation energy or thermal conductivity was compared.", "properties": {"density": {"bar": "met", "least_change_taken_as_resolved": "12%"}, "Young's modulus": {"bar": "missed, with an error in a change of 21% (23% among films), against a bar of 11% and 64% for predicting no change", "least_change_taken_as_resolved": "26%"}, "refractive index": {"bar": "missed, with an error in a change of 4.1% among films, against a bar of 3.5% and 19% for predicting no change", "least_change_taken_as_resolved": "7%"}, "dielectric constant κ": {"bar": "missed, with an error in a change of 37% (45% among films), against a bar of 15% and 90% for predicting no change", "least_change_taken_as_resolved": "57%"}, "Tauc gap": {"bar": "missed, with an error in a change of 23%, against a bar of 9% and 39% for predicting no change", "least_change_taken_as_resolved": "26%"}, "mean bond length": {"bar": "missed, with an error in a change of 2.7% among films, against a bar of 2% and 22% for predicting no change", "least_change_taken_as_resolved": "4%"}, "mean coordination number": {"bar": "missed, with an error in a change of 13% (15% among films), against a bar of 10% and 69% for predicting no change", "least_change_taken_as_resolved": "17%"}}}, "atoms_in_the_cell": {"Ge": 20, "O": 66, "Si": 13}, "density_g_per_cm3": 3.042, "youngs_modulus_gpa": 52.41, "mean_coordination": 4.03, "mean_bond_length_angstrom": 1.699, "formation_energy_ev_per_atom": -2.197, "static_dielectric_constant": 4.913, "refractive_index": 1.554, "tauc_gap_ev": 4.992, "bulk_modulus_gpa": 33.844, "shear_modulus_gpa": 21.101, "electronic_dielectric_constant": 2.377, "hse06_gap_between_levels_at_gamma_ev": 5.002, "failures": [], "structure_from_the_learned_potential": {"cubic_cell_side_angstrom": 11.654, "positions_angstrom": {"Ge": [[6.753, 7.238, 6.341], [0.171, 3.109, 1.996], [5.638, 2.177, 9.025], [8.019, 0.658, 4.341], [6.015, 0.125, 6.737], [8.535, 3.128, 9.387], [2.714, 5.877, 9.258], [10.928, 1.7, 4.438], [8.812, 5.526, 7.473], [5.538, 0.45, 3.209], [1.142, 5.754, 2.935], [3.903, 7.566, 6.932], [3.083, 10.412, 7.617], [2.977, 2.22, 1.684], [0.442, 7.299, 10.581], [1.249, 9.467, 1.072], [4.302, 9.819, 1.473], [6.109, 5.333, 3.987], [3.362, 5.076, 5.012], [8.654, 3.789, 4.888]], "O": [[6.084, 0.477, 4.978], [9.306, 5.259, 0.801], [5.285, 0.679, 9.847], [7.564, 4.433, 3.606], [1.527, 7.134, 9.239], [4.301, 10.909, 0.11], [6.872, 3.022, 9.927], [11.361, 1.438, 7.761], [8.964, 5.318, 5.743], [1.592, 11.262, 7.314], [2.674, 9.656, 2.062], [7.81, 8.025, 5.234], [6.117, 5.746, 5.677], [4.135, 1.322, 2.633], [2.058, 4.479, 8.447], [2.487, 5.699, 1.796], [7.144, 1.01, 2.788], [9.841, 7.706, 1.472], [5.025, 5.694, 0.965], [5.469, 8.335, 6.768], [5.011, 8.311, 1.031], [4.244, 3.178, 8.806], [3.518, 6.758, 5.453], [1.71, 1.336, 0.778], [6.185, 1.708, 7.437], [11.645, 0.825, 10.265], [3.628, 3.996, 6.337], [11.12, 1.692, 2.693], [7.896, 2.245, 5.242], [3.708, 10.216, 9.248], [11.446, 4.754, 2.487], [3.096, 5.513, 10.889], [7.425, 6.552, 7.798], [7.398, 10.893, 7.374], [9.499, 9.71, 6.334], [4.547, 4.512, 3.825], [2.718, 8.832, 7.03], [9.97, 11.03, 8.54], [10.353, 3.335, 4.715], [9.914, 8.735, 3.92], [1.821, 3.046, 2.675], [11.501, 9.641, 2.068], [11.551, 5.72, 11.091], [2.254, 2.078, 7.38], [2.681, 0.734, 10.164], [5.856, 6.855, 3.163], [9.76, 0.446, 4.632], [0.369, 7.311, 3.089], [5.252, 10.447, 2.789], [9.623, 4.2, 10.167], [9.232, 1.559, 9.454], [4.048, 6.499, 8.316], [10.881, 8.373, 9.953], [1.296, 7.904, 0.312], [7.309, 7.017, 1.081], [8.758, 7.143, 10.685], [11.189, 3.259, 0.367], [1.716, 5.121, 4.459], [0.712, 1.303, 5.356], [3.722, 3.456, 0.721], [1.242, 10.587, 11.413], [8.599, 8.886, 8.681], [7.889, 10.5, 4.349], [4.386, 11.204, 6.76], [8.549, 3.825, 7.794], [9.963, 6.513, 8.355]], "Si": [[3.544, 5.094, 0.718], [10.582, 0.789, 9.028], [10.442, 4.611, 11.487], [5.787, 6.991, 1.55], [3.05, 3.421, 7.723], [8.787, 9.29, 4.93], [8.811, 6.793, 0.615], [9.495, 7.73, 9.377], [10.788, 8.29, 2.657], [8.849, 10.181, 7.735], [1.353, 0.499, 11.071], [4.007, 11.444, 10.27], [1.061, 1.103, 6.934]]}}, "structure_relaxed_by_dft": {"cubic_cell_side_angstrom": 11.619, "positions_angstrom": {"Ge": [[6.727, 7.193, 6.339], [0.157, 3.094, 1.977], [5.608, 2.188, 9.004], [8.008, 0.65, 4.336], [5.98, 0.141, 6.722], [8.505, 3.13, 9.349], [2.696, 5.861, 9.225], [10.914, 1.68, 4.428], [8.817, 5.518, 7.448], [5.543, 0.455, 3.193], [1.138, 5.736, 2.923], [3.88, 7.535, 6.884], [3.054, 10.374, 7.602], [2.961, 2.211, 1.686], [0.446, 7.299, 10.555], [1.245, 9.453, 1.081], [4.292, 9.787, 1.481], [6.094, 5.295, 3.982], [3.347, 5.041, 4.986], [8.658, 3.786, 4.878]], "O": [[6.055, 0.493, 4.964], [9.267, 5.228, 0.789], [5.284, 0.664, 9.797], [7.564, 4.418, 3.588], [1.522, 7.136, 9.205], [4.305, 10.881, 0.119], [6.845, 3.039, 9.902], [11.303, 1.454, 7.713], [8.982, 5.325, 5.717], [1.551, 11.215, 7.322], [2.664, 9.648, 2.079], [7.781, 7.971, 5.221], [6.101, 5.689, 5.682], [4.121, 1.318, 2.642], [2.012, 4.462, 8.432], [2.5, 5.689, 1.802], [7.155, 1.01, 2.77], [9.838, 7.677, 1.44], [5.034, 5.653, 0.969], [5.451, 8.31, 6.754], [4.973, 8.268, 1.032], [4.212, 3.191, 8.807], [3.525, 6.736, 5.389], [1.689, 1.335, 0.776], [6.156, 1.733, 7.41], [11.615, 0.832, 10.216], [3.603, 3.979, 6.328], [11.066, 1.676, 2.674], [7.899, 2.238, 5.238], [3.689, 10.163, 9.231], [11.399, 4.747, 2.459], [3.094, 5.517, 10.858], [7.409, 6.516, 7.799], [7.373, 10.881, 7.352], [9.463, 9.665, 6.318], [4.536, 4.46, 3.805], [2.695, 8.799, 6.988], [9.942, 10.999, 8.51], [10.358, 3.325, 4.709], [9.863, 8.69, 3.897], [1.803, 3.041, 2.676], [11.454, 9.635, 2.066], [11.528, 5.713, 11.058], [2.251, 2.051, 7.384], [2.689, 0.738, 10.133], [5.82, 6.829, 3.176], [9.747, 0.424, 4.635], [0.38, 7.302, 3.072], [5.257, 10.411, 2.788], [9.605, 4.214, 10.1], [9.196, 1.561, 9.428], [4.03, 6.456, 8.263], [10.839, 8.378, 9.949], [1.309, 7.886, 0.325], [7.296, 7.015, 1.109], [8.723, 7.108, 10.646], [11.162, 3.246, 0.339], [1.689, 5.099, 4.455], [0.743, 1.285, 5.329], [3.7, 3.438, 0.705], [1.247, 10.551, 11.366], [8.554, 8.868, 8.665], [7.852, 10.461, 4.35], [4.345, 11.192, 6.746], [8.527, 3.813, 7.746], [9.961, 6.525, 8.322]], "Si": [[3.545, 5.076, 0.715], [10.545, 0.796, 8.989], [10.414, 4.602, 11.437], [5.769, 6.963, 1.561], [3.021, 3.41, 7.714], [8.749, 9.243, 4.918], [8.783, 6.768, 0.612], [9.464, 7.722, 9.353], [10.756, 8.27, 2.642], [8.815, 10.156, 7.713], [1.35, 0.501, 11.026], [4.006, 11.399, 10.239], [1.054, 1.094, 6.916]]}}, "run_times": ["melt and quench on the learned potential PET-MAD-S 1.6 (with VASP's single points, to correct its pressure), 6 runs (99 to 102 atoms): 4,999 to 11,145 s each on 4 vCPUs (AMD EPYC, Intel Xeon).", "r²SCAN+rVV10 relaxation in VASP, 6 runs (99 to 102 atoms): 774 to 1,447 s each on 16 vCPUs (AMD EPYC, Intel Xeon).", "r²SCAN response to a field in VASP, 4 runs (99 to 102 atoms): 2,429 to 3,544 s each on 16 vCPUs (AMD EPYC).", "r²SCAN+rVV10 force constants in VASP, 4 runs (99 to 102 atoms): 1,358 to 2,864 s each on 16 vCPUs (AMD EPYC).", "r²SCAN+rVV10 elastic constants in VASP, 6 runs (99 to 102 atoms): 1,777 to 3,150 s each on 16 vCPUs (AMD EPYC).", "HSE06 levels in VASP, 4 runs (99 to 102 atoms): 210 to 480 s each on 16 vCPUs (AMD EPYC).", "r²SCAN optical spectrum in VASP, 4 runs (99 to 102 atoms): 868 to 1,106 s each on 16 vCPUs (AMD EPYC)."]}